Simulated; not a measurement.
{"series": "Interstitial B at the interface, for amorphous Al₂O₃ between electrodes, by the electrode", "what_changes": "the electrode", "about": "These values are gathered from the members' own records, and the series may have further members that aren't given here. A pair of members is compared in the methods that have both. The methods disagree on it if two put it in opposite orders, each by more than any stated margin, and it's otherwise too close to tell if one is within that margin. Signs are counted likewise. A percentage is null where the mean size is within the margin. Agreement between methods doesn't show that they're right.", "quantities": [{"quantity": "the formation energy at the electrode's Fermi level, with atoms from their elements, in eV", "methods_and_checks": ["Plane-wave PAW DFT, with waves that fade out about a cutoff of 510 eV and end at 561, a shifted 2×2×1 k-mesh and 0.2 eV of Gaussian smearing, extrapolated to none. The meta-GGA r²SCAN relaxed all the atoms, and so did the screened hybrid HSE06 for a defect that was put over 3.5 Å into the oxide. The other values, with the meta-GGA LAK's and the GGA PBEsol's, are single points on r²SCAN's structures. Each functional's last run had a search for lower electronic states, and a free spin unless a note says otherwise. A hybrid gives the oxide the widest gap of these, and is the least suited to the metal. Against 10 measured barriers for electrons, in stacks with stoichiometric interfaces, HSE06 was 1.34 eV off on average (42% of their size), mostly too low. That failed our check, as it did no better between like cases than predicting no change. Against 8 measured barriers for electrons, in stacks with oxidised interfaces, HSE06 was 0.80 eV off on average (25% of their size), mostly too low. That failed our check, as it did no better between like cases than predicting no change. A defect's shift of the barrier had the measured sign in 9 of 9 cases in HSE06, as a median over sites, though 7 of those medians were under 0.1 eV. No formation energy or size of a shift was checked. The members also differ in their sites' own bonding. Each stack has its own density, of 6 to 11 × 10¹³ defects per cm², and no energy is corrected to a lone defect."], "members": [{"member": "Mo(110) with 6.2 more O per nm², 1.2 Å from the electrode's outer plane at interface 1", "note": "The barrier's shift is this form's, and not the defect's in general. In r²SCAN another form, in which no atom has left its site, is 0.55 eV higher, and at this cell's density shifts it by −0.09 eV instead of +0.16. ", "HSE06": -0.22, "LAK": 0.35, "r²SCAN": -0.17, "PBEsol": -0.39}, {"member": "Mo(110), 1.6 Å from the electrode's outer plane at interface 1", "note": "In r²SCAN the bonding also changed over 5 Å from the defect (O113–Al186), which is particular to this model, and the bands' shifts include that dipole. The barrier's shift is this form's, and not the defect's in general. In r²SCAN another form, in which no atom has left its site, is 0.15 eV higher, and at this cell's density shifts it by +0.24 eV instead of −0.16. ", "HSE06": 0.07, "LAK": 0.21, "r²SCAN": -0.09, "PBEsol": -0.33}, {"member": "Ru(0001), 1.5 Å from the electrode's outer plane at interface 1", "note": "With a free spin HSE06 makes a false magnet of this electrode (0.30 μB on its average atom), so its values here have no spin. ", "HSE06": -1.44, "LAK": -0.67, "r²SCAN": -1.1, "PBEsol": -1.12}, {"member": "TiN(001) with 5.2 more O per nm², 2.5 Å from the electrode's outer plane at interface 1"}]}, {"quantity": "the shift of the electron barrier at the nearer interface, scaled in proportion to 10¹⁴ defects per cm², in eV", "methods_and_checks": ["Plane-wave PAW DFT, with waves that fade out about a cutoff of 510 eV and end at 561, a shifted 2×2×1 k-mesh and 0.2 eV of Gaussian smearing, extrapolated to none. The meta-GGA r²SCAN relaxed all the atoms, and so did the screened hybrid HSE06 for a defect that was put over 3.5 Å into the oxide. The other values, with the meta-GGA LAK's and the GGA PBEsol's, are single points on r²SCAN's structures. Each functional's last run had a search for lower electronic states, and a free spin unless a note says otherwise. A hybrid gives the oxide the widest gap of these, and is the least suited to the metal. Against 10 measured barriers for electrons, in stacks with stoichiometric interfaces, HSE06 was 1.34 eV off on average (42% of their size), mostly too low. That failed our check, as it did no better between like cases than predicting no change. Against 8 measured barriers for electrons, in stacks with oxidised interfaces, HSE06 was 0.80 eV off on average (25% of their size), mostly too low. That failed our check, as it did no better between like cases than predicting no change. A defect's shift of the barrier had the measured sign in 9 of 9 cases in HSE06, as a median over sites, though 7 of those medians were under 0.1 eV. No formation energy or size of a shift was checked. The members also differ in their sites' own bonding. Each stack has its own density, of 6 to 11 × 10¹³ defects per cm², and no energy is corrected to a lone defect."], "members": [{"member": "Mo(110) with 6.2 more O per nm², 1.2 Å from the electrode's outer plane at interface 1", "note": "The barrier's shift is this form's, and not the defect's in general. In r²SCAN another form, in which no atom has left its site, is 0.55 eV higher, and at this cell's density shifts it by −0.09 eV instead of +0.16. ", "HSE06": 0.19, "LAK": 0.17, "r²SCAN": 0.18, "PBEsol": 0.18}, {"member": "Mo(110), 1.6 Å from the electrode's outer plane at interface 1", "note": "In r²SCAN the bonding also changed over 5 Å from the defect (O113–Al186), which is particular to this model, and the bands' shifts include that dipole. The barrier's shift is this form's, and not the defect's in general. In r²SCAN another form, in which no atom has left its site, is 0.15 eV higher, and at this cell's density shifts it by +0.24 eV instead of −0.16. ", "HSE06": -0.17, "LAK": -0.18, "r²SCAN": -0.18, "PBEsol": -0.17}, {"member": "Ru(0001), 1.5 Å from the electrode's outer plane at interface 1", "note": "With a free spin HSE06 makes a false magnet of this electrode (0.30 μB on its average atom), so its values here have no spin. ", "HSE06": 0.0, "LAK": 0.0, "r²SCAN": 0.01, "PBEsol": 0.02}, {"member": "TiN(001) with 5.2 more O per nm², 2.5 Å from the electrode's outer plane at interface 1"}]}]}